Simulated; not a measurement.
{"material": "amorphous Y₉₀Hf₁₀ oxide", "nominal_atomic_percent": {"Hf": 3.92, "O": 60.78, "Y": 35.29}, "how_its_cells_were_made": "The learned potential PET-MAD-S 1.6 cooled 6 melts of about 102 atoms (starting temperature 3700 to 3900 K) at 83 to 740 K/ps, with its pressure corrected to DFT's, to 45% of their starting temperature, and then to 300 K in a few ps. VASP, in r²SCAN+rVV10 without spin, then relaxed each glass's atoms and volume at 0 K. Springs kept the hot anions from pairing. So fast a quench leaves more disorder than a real glass has, and the composition may really crystallise or unmix.", "cell": "Number 6 of 6. One cell's values scatter about the glass's.", "atoms_in_the_cell": {"Hf": 4, "O": 62, "Y": 36}, "structure": {"method": "A learned potential's quench, last relaxed in r²SCAN+rVV10 by our DFT code.", "cubic_cell_side_angstrom": 11.403, "positions_angstrom": {"Hf": [[3.74, 6.18, 6.16], [3.23, 0.35, 6.55], [5.24, 8.27, 0.07], [3.53, 3.23, 5.25]], "O": [[9.54, 9.08, 0.13], [5.53, 1.18, 1.86], [7.42, 1.11, 4.05], [8.03, 9.14, 3.36], [4.47, 4.11, 3.75], [11.3, 9.96, 2.65], [4.99, 0.54, 7.52], [9.21, 5.91, 11.24], [10.62, 6.76, 5.57], [0.74, 6.97, 11.31], [4.56, 1.41, 5.09], [8.9, 7.99, 8.73], [11.02, 9.74, 5.36], [5.91, 8.74, 9.51], [9.52, 0.31, 10.12], [7.17, 6.51, 3.16], [4.61, 7.01, 4.46], [7.12, 5.44, 8.72], [6.82, 2.39, 7.26], [2.86, 5.98, 8.0], [2.02, 2.03, 4.36], [3.11, 10.11, 7.86], [3.51, 3.84, 9.99], [11.23, 1.32, 2.37], [7.97, 3.2, 1.5], [0.98, 4.17, 0.47], [3.82, 1.11, 10.16], [2.03, 4.6, 5.74], [2.72, 10.33, 2.09], [8.66, 0.16, 7.05], [9.21, 4.07, 7.21], [3.73, 9.68, 10.88], [6.83, 0.16, 9.99], [4.83, 7.5, 7.13], [4.26, 7.95, 1.82], [10.62, 1.7, 5.04], [1.68, 7.56, 2.78], [3.56, 7.07, 10.71], [11.09, 2.14, 8.35], [2.83, 1.78, 1.59], [2.93, 2.3, 7.09], [6.78, 9.45, 0.69], [1.16, 0.34, 6.91], [9.04, 3.31, 10.08], [10.86, 9.75, 8.21], [1.18, 7.82, 8.42], [0.84, 9.93, 10.88], [8.68, 0.48, 1.54], [2.56, 10.58, 4.95], [2.18, 7.6, 5.76], [6.42, 6.71, 0.5], [5.49, 4.25, 1.31], [0.15, 5.03, 8.96], [10.64, 4.17, 2.94], [9.92, 6.94, 2.66], [4.79, 4.38, 6.52], [7.59, 6.56, 5.95], [5.26, 10.07, 3.89], [7.1, 9.4, 6.48], [0.64, 1.21, 10.97], [6.19, 2.91, 10.35], [7.87, 3.84, 4.44]], "Y": [[8.21, 7.81, 1.55], [6.99, 10.88, 2.55], [11.29, 8.13, 3.82], [8.82, 2.04, 8.11], [4.37, 2.72, 0.26], [4.93, 10.85, 9.37], [6.57, 8.21, 4.68], [6.86, 7.49, 7.9], [10.99, 8.28, 9.95], [7.12, 4.4, 6.49], [9.27, 5.42, 8.95], [3.81, 0.48, 3.17], [0.13, 0.14, 9.09], [7.87, 1.62, 11.25], [9.05, 5.69, 4.29], [0.78, 6.08, 6.97], [6.34, 2.95, 3.02], [0.45, 0.06, 4.18], [5.17, 6.02, 2.51], [10.59, 11.02, 0.91], [3.42, 8.05, 8.74], [2.46, 0.09, 0.16], [3.31, 8.72, 3.8], [9.3, 9.56, 6.72], [1.22, 9.4, 6.81], [7.18, 4.69, 11.28], [9.34, 2.25, 3.27], [11.24, 3.1, 10.3], [10.89, 5.68, 1.2], [4.79, 2.76, 8.5], [2.15, 5.45, 10.11], [8.07, 9.85, 10.14], [0.61, 2.49, 6.42], [2.16, 8.39, 0.82], [6.7, 0.43, 6.04], [1.13, 2.96, 2.42]]}}, "density": {"method": "The volume that VASP's r²SCAN+rVV10 gave after the learned potential's quench.", "known_error": "It was 4% from the measured density (root mean square) in 45 oxide glasses and dense films.", "g_per_cm3": 5.5}, "thermal_conductivity": {"method": "Calculated by the harmonic theory of Allen and Feldman, in r²SCAN+rVV10 without spin, by our plane-wave PAW DFT code. That relaxed the cell's atoms again at its volume, to 0.003 eV/Å, and found its force constants by perturbation theory, at 500 eV and Γ. They were interpolated to 4×4×4 wavevectors, with the long-ranged forces of the Born charges. A mode's diffusivity sums its couplings to the others by the heat flux, and we gave that sum's delta function a Gaussian's standard deviation of 0.97 meV, which is four spacings of the lower half of the modes. The modes have Bose–Einstein statistics, and the structure is frozen at every temperature. Anharmonicity, the long free paths of sound waves, any electrons' heat and a film's interfaces are left out.", "known_error": "It usually reads low, and it failed its check on films. For about 55 bulk oxide glasses at room temperature, it gave a median 0.8 of the measured value, and 0.65 to 1.1 for eight in ten. About a quarter of those were measured as diffusivities, which we multiplied by our own heat capacities. For 19 oxide and nitride films the median was 0.8 too, but that range was 0.5 to 1.6, and it predicted the changes between one laboratory's films no better than assuming none. In–Zn and In–Ga–Zn oxides read 0.45 to 0.75, and no oxide of Hf or Zr could be checked. Other temperatures are nearly unchecked, and the cold values can be much lower still, as Si₃N₄'s was at 100 K.", "at_300_k_w_per_m_k": 0.886, "along_x_y_and_z_at_300_k_w_per_m_k": [0.891, 0.941, 0.826], "by_temperature_w_per_m_k": {"100 K": 0.475, "150 K": 0.65, "200 K": 0.764, "250 K": 0.838, "300 K": 0.886, "400 K": 0.943, "500 K": 0.973, "600 K": 0.99}}, "dielectric_response": {"method": "Perturbation theory in r²SCAN+rVV10 by our DFT code, on a shifted 2×2×2 mesh, with the ions' part from the harmonic modes at Γ. One soft mode can dominate that part in a cell.", "known_error": "These weren't themselves checked against measurements. In 356 oxide cells both constants were a median 2% above those of a method in VASP, whose static constant erred by about 25% against measured oxides. That one was 1.6 to 1.8 times too high for five of nine films with much La or Zr, and only 0.4 to 0.6 of the four highest measured constants, those of Nb₂O₅, SrTa₂O₆, LaLuO₃ and a bismuth borate.", "electronic_dielectric_constant": 3.94, "static_dielectric_constant": 18.3, "mean_born_charges_e": {"Hf": 4.72, "O": -2.45, "Y": 3.69}}, "notes_on_the_results": {"remarks": ["2 of the 6 melts showed Bragg peaks at first, and ended amorphous only when cooled again, faster."]}, "run_times": ["r²SCAN+rVV10 relaxation, perturbation theory with a field and Allen–Feldman sums in our DFT code (102 atoms): 734 s on 16 vCPUs (AMD EPYC)."]}